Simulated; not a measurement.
{"material": "Fm-3m Al(100) on Cmcm ScSi(010)", "family": "joints between two conductors", "design": {"substrate": "ScSi", "film": "Al", "fit": 1}, "method": "One abrupt interface between two stoichiometric slabs in vacuum, at 0 K, with the film strained to the substrate. Indices are on the axes of each space group's standard setting. Each crystal was relaxed beforehand in r²SCAN+rVV10 in VASP. The learned potential PET-MAD ranked its faces and endings, and with D3 chose the arrangement, and but for magnetic metals and some other magnets set the film's thinning and inner displacements and each slab's far face, which DFT holds as they are. r²SCAN+rVV10 in our DFT code (PAW, 480 eV, dipole correction) relaxed up to 6 Å on each side of the interface, and the same atoms of each slab alone, for up to three pairs of endings. The values are those of the pair with the highest work of separation less the cost of its two cuts, which is the potential's less what the bare slabs gain in DFT.", "check_against_measurements": {"summary": "The works were compared with published values for 30 pairs. The 6 pairs of solid elements, whose values rest on estimated surface energies, were 0.27 J/m² off (root mean square), but the 24 of a metal on a carbide, nitride or boride, mostly measured as liquid drops and then raised by 28% (the median by which the solid metals' calculated surface energies exceed their liquids' measured surface tensions), were 1.3 J/m² too high on average, and their differences hardly beat predicting none (1.15 against 1.26 J/m²). The work functions of 41 faces, nearly all of elements, were 0.31 eV off, and 0.11 eV too low on average. Works between other compounds, and the distance, are unchecked. About a fifth of the library was added after this comparison: most of its magnets, ordered alloys and semimetals, every crystal of over 24 atoms, and those with Pr, Nd or a noble gas.", "properties": {"work of separation": {"bar": "missed, with an error in a change of 1.18 J/m², against a bar of 0.45 and 1.44 for predicting no change", "least_change_taken_as_resolved": "1.45 J/m²"}, "contact potential": {"bar": "missed, with an error in a change of 0.41 eV, against a bar of 0.30 and 0.82 for predicting no change", "least_change_taken_as_resolved": "0.45 eV"}}}, "warnings": ["Nothing tests how far the two crystals would react in time, or whether this interface could be grown. Other faces, endings or oxygen contents can give very different values."], "substrate": {"formula": "ScSi", "space_group": "Cmcm", "lattice_lengths_A": [3.986, 9.885, 3.663], "face": "(010)", "cells_in_the_ending": 1, "outer_planes_before_relaxing": "Sc, Si at 0.6 Å, Si at 2.2 Å, Sc at 2.8 Å", "on_the_relaxed_bare_face": "each element's outermost atom lies at a depth of 0.0 Å for Sc and 0.4 Å for Si", "bare_work_function_eV": 2.64}, "film": {"formula": "Al", "space_group": "Fm-3m", "lattice_lengths_A": [3.978, 3.978, 3.978], "face": "(100)", "cells_in_the_ending": 1, "outer_planes_before_relaxing": "Al, Al at 2.0 Å", "note": "The lattice lengths are the unstrained crystal's, and the bare levels the strained film's.", "bare_work_function_eV": 4.35}, "fit": "13 cells of Al(100) on 7 of ScSi(010), with [012] along [201], in 102.2 Å² and 162 atoms; the film is strained by +0.8% and −1.4% in the plane and +0.5% along its normal", "values": {"work_of_separation_J_per_m2": 1.8, "shortest_distance_across_A": 2.62, "contact_potential_eV": 1.71}, "standard_errors": {}, "definitions": {"work_of_separation_J_per_m2": "The energy to part the interface into two relaxed slabs, with the film still strained.", "shortest_distance_across_A": "The shortest distance between an atom of the substrate and one of the film.", "contact_potential_eV": "The film's work function less the substrate's, on the bare faces that join."}, "search": ["the learned potential PET-MAD, with D3's dispersion, relaxed 32 placings, and has a work of separation of 2.14 J/m² for this one", "ScSi ends, before relaxing and in one cell of its face, in Sc, Si at 0.6 Å, Si at 2.2 Å, Sc at 2.8 Å"], "other_endings": [], "bonding": "shortest distance across 2.62 Å (Al–Si, the film's atom first); contacts within 1.17 times their covalent radii and 0.7 Å of both atoms' shortest: Al–Si 2.0 per nm² at 2.62 Å, Al–Sc 20.5 per nm² at 2.76–3.34 Å", "structure": {"cell_A": [[3.663, 7.972, 0.0], [-10.989, 3.986, 0.0], [0.0, 0.0, 38.4]], "symbols": "Sc Si Si Sc Sc Si Si Sc Sc Si Si Sc Sc Si Si Sc Sc Si Si Sc Sc Si Si Sc Sc Si Si Sc Sc Si Si Sc Sc Si Si Sc Sc Si Si Sc Sc Si Si Sc Sc Si Si Sc Sc Si Si Sc Sc Si Si Sc Sc Si Si Sc Sc Si Si Sc Sc Si Si Sc Sc Si Si Sc Sc Si Si Sc Sc Si Si Sc Sc Si Si Sc Al Al Al Al Al Al Al Al Al Al Al Al Al Al Al Al Al Al Al Al Al Al Al Al Al Al Al Al Al Al Al Al Al Al Al Al Al Al Al Al Al Al Al Al Al Al Al Al Al Al Al Al Al Al Al Al Al Al Al Al Al Al Al Al Al Al Al Al Al Al Al Al Al Al Al Al Al Al", "substrate_atoms": 84, "positions_from_the_learned_potential_A": [[-6.42, 3.99, 6.76], [-4.58, 5.98, 7.21], [-6.42, 5.98, 8.8], [-4.58, 7.97, 9.39], [-6.41, 5.98, 11.55], [-4.58, 3.99, 12.13], [-6.41, 3.99, 13.72], [-4.58, 5.98, 14.3], [-6.41, 3.99, 16.5], [-4.57, 5.97, 17.1], [-6.41, 5.92, 18.75], [-4.57, 7.97, 19.28], [-6.42, 7.98, 6.76], [-4.58, 9.97, 7.21], [-6.42, 9.97, 8.8], [-8.25, 3.99, 9.39], [-6.41, 9.96, 11.55], [-4.58, 7.97, 12.13], [-6.41, 7.97, 13.72], [-4.58, 9.96, 14.3], [-6.4, 7.96, 16.51], [-4.59, 9.97, 17.1], [-6.47, 9.94, 18.69], [-8.39, 4.0, 19.2], [-2.75, 3.99, 6.76], [-0.92, 5.98, 7.21], [-2.75, 5.98, 8.8], [-0.92, 7.97, 9.39], [-2.75, 5.98, 11.55], [-0.92, 3.99, 12.13], [-2.75, 3.99, 13.72], [-0.92, 5.98, 14.3], [-2.74, 4.01, 16.45], [-0.91, 5.99, 17.08], [-2.68, 6.0, 18.71], [-0.83, 8.07, 19.21], [-2.75, 7.98, 6.76], [-4.58, 2.0, 7.21], [-2.75, 9.97, 8.8], [-4.58, 3.99, 9.39], [-2.75, 9.96, 11.55], [-0.92, 7.97, 12.13], [-2.75, 7.97, 13.72], [-4.58, 1.99, 14.3], [-2.76, 7.98, 16.51], [-4.62, 2.01, 17.04], [-2.75, 10.02, 18.76], [-4.44, 3.97, 19.2], [-10.08, 3.99, 6.76], [-8.25, 5.98, 7.21], [0.91, 1.99, 8.8], [-8.25, 7.97, 9.39], [0.92, 1.99, 11.55], [-8.24, 3.99, 12.13], [-10.07, 3.99, 13.72], [-8.24, 5.98, 14.3], [-10.08, 3.96, 16.45], [-8.2, 5.96, 17.04], [0.89, 1.97, 18.48], [-8.32, 7.88, 19.22], [0.91, 3.99, 6.76], [2.74, 5.98, 7.21], [0.91, 5.98, 8.8], [2.74, 7.97, 9.39], [0.92, 5.98, 11.55], [-8.24, 7.97, 12.13], [0.92, 3.99, 13.72], [-8.24, 9.96, 14.3], [0.93, 3.99, 16.45], [2.73, 5.97, 17.08], [0.92, 5.98, 18.7], [2.7, 8.04, 19.16], [0.91, 7.98, 6.76], [-0.92, 2.0, 7.21], [-2.75, 1.99, 8.8], [-0.92, 3.99, 9.39], [-2.75, 1.99, 11.55], [2.75, 7.97, 12.13], [0.92, 7.97, 13.72], [-0.92, 1.99, 14.3], [0.9, 7.97, 16.45], [-0.92, 1.99, 16.95], [-2.72, 2.02, 18.48], [-0.86, 3.91, 19.16], [-3.03, 9.16, 31.64], [-4.58, 7.94, 29.61], [-3.03, 9.16, 27.59], [-4.58, 7.94, 25.57], [-2.95, 9.2, 23.67], [-4.58, 7.94, 22.03], [-0.21, 8.85, 31.64], [-1.76, 7.63, 29.61], [-0.21, 8.86, 27.59], [-1.73, 7.61, 25.58], [-0.15, 8.84, 23.51], [-1.91, 7.58, 21.72], [-1.06, 0.58, 31.64], [1.06, 7.32, 29.61], [-1.06, 0.58, 27.59], [1.06, 7.33, 25.55], [-1.01, 0.6, 23.42], [1.05, 7.31, 21.48], [-9.23, 4.25, 31.64], [-7.11, 11.0, 29.61], [-9.23, 4.26, 27.59], [-7.13, 11.05, 25.57], [-9.21, 4.31, 23.5], [-6.96, 11.01, 21.43], [-6.41, 3.95, 31.64], [-4.3, 10.7, 29.61], [-6.41, 3.95, 27.59], [-4.29, 10.72, 25.59], [-6.42, 3.95, 23.54], [-4.22, 10.57, 21.58], [-3.59, 3.64, 31.64], [-5.14, 2.42, 29.61], [-3.59, 3.64, 27.59], [-5.12, 2.42, 25.59], [-3.61, 3.58, 23.52], [-5.13, 2.32, 21.46], [-0.77, 3.34, 31.64], [-2.32, 2.11, 29.61], [-0.77, 3.34, 27.59], [-2.31, 2.09, 25.53], [-0.82, 3.31, 23.43], [-2.37, 2.08, 21.1], [-8.94, 7.01, 31.64], [0.49, 1.8, 29.61], [-8.94, 7.02, 27.59], [0.48, 1.82, 25.53], [-9.01, 7.03, 23.52], [0.53, 1.84, 21.1], [-6.13, 6.71, 31.64], [-7.68, 5.48, 29.61], [-6.13, 6.71, 27.59], [-7.7, 5.48, 25.6], [-6.21, 6.67, 23.68], [-7.68, 5.59, 21.47], [-3.31, 6.4, 31.64], [-4.86, 5.18, 29.61], [-3.31, 6.4, 27.59], [-4.86, 5.15, 25.6], [-3.29, 6.31, 23.67], [-4.93, 5.3, 21.62], [-0.49, 6.09, 31.64], [-2.04, 4.87, 29.61], [-0.49, 6.1, 27.59], [-2.02, 4.82, 25.58], [-0.49, 6.06, 23.53], [-2.2, 4.84, 21.47], [2.33, 5.79, 31.64], [0.78, 4.56, 29.61], [2.33, 5.79, 27.59], [0.77, 4.57, 25.55], [2.32, 5.83, 23.53], [0.78, 4.57, 21.51], [-5.85, 9.47, 31.64], [-7.4, 8.24, 29.61], [-5.85, 9.47, 27.59], [-7.42, 8.26, 25.58], [-5.87, 9.58, 23.67], [-7.27, 8.28, 21.75]], "relaxed_positions_A": [[-6.42, 3.99, 6.76], [-4.58, 5.98, 7.21], [-6.42, 5.98, 8.8], [-4.58, 7.97, 9.39], [-6.41, 5.98, 11.55], [-4.58, 3.99, 12.13], [-6.41, 3.99, 13.72], [-4.58, 5.98, 14.3], [-6.41, 3.99, 16.51], [-4.57, 5.97, 17.1], [-6.41, 5.93, 18.73], [-4.58, 7.97, 19.26], [-6.42, 7.98, 6.76], [-4.58, 9.97, 7.21], [-6.42, 9.97, 8.8], [-8.25, 3.99, 9.39], [-6.41, 9.96, 11.55], [-4.58, 7.97, 12.13], [-6.41, 7.97, 13.72], [-4.58, 9.96, 14.3], [-6.41, 7.97, 16.51], [-4.59, 9.97, 17.1], [-6.47, 9.95, 18.7], [-8.37, 4.0, 19.22], [-2.75, 3.99, 6.76], [-0.92, 5.98, 7.21], [-2.75, 5.98, 8.8], [-0.92, 7.97, 9.39], [-2.75, 5.98, 11.55], [-0.92, 3.99, 12.13], [-2.75, 3.99, 13.72], [-0.92, 5.98, 14.3], [-2.74, 4.01, 16.47], [-0.91, 5.98, 17.1], [-2.69, 6.0, 18.71], [-0.84, 8.07, 19.22], [-2.75, 7.98, 6.76], [-4.58, 2.0, 7.21], [-2.75, 9.97, 8.8], [-4.58, 3.99, 9.39], [-2.75, 9.96, 11.55], [-0.92, 7.97, 12.13], [-2.75, 7.97, 13.72], [-4.58, 1.99, 14.3], [-2.75, 7.97, 16.51], [-4.61, 2.01, 17.04], [-2.74, 10.01, 18.73], [-4.45, 3.97, 19.22], [-10.08, 3.99, 6.76], [-8.25, 5.98, 7.21], [0.91, 1.99, 8.8], [-8.25, 7.97, 9.39], [0.92, 1.99, 11.55], [-8.24, 3.99, 12.13], [-10.07, 3.99, 13.72], [-8.24, 5.98, 14.3], [-10.08, 3.96, 16.47], [-8.21, 5.96, 17.05], [0.89, 1.96, 18.5], [-8.32, 7.88, 19.23], [0.91, 3.99, 6.76], [2.74, 5.98, 7.21], [0.91, 5.98, 8.8], [2.74, 7.97, 9.39], [0.92, 5.98, 11.55], [-8.24, 7.97, 12.13], [0.92, 3.99, 13.72], [-8.24, 9.96, 14.3], [0.93, 3.99, 16.47], [2.74, 5.97, 17.09], [0.91, 5.98, 18.71], [2.7, 8.04, 19.18], [0.91, 7.98, 6.76], [-0.92, 2.0, 7.21], [-2.75, 1.99, 8.8], [-0.92, 3.99, 9.39], [-2.75, 1.99, 11.55], [2.75, 7.97, 12.13], [0.92, 7.97, 13.72], [-0.92, 1.99, 14.3], [0.9, 7.97, 16.47], [-0.91, 1.99, 16.97], [-2.72, 2.02, 18.5], [-0.86, 3.91, 19.18], [-3.03, 9.16, 31.67], [-4.58, 7.94, 29.63], [-3.03, 9.16, 27.61], [-4.58, 7.94, 25.62], [-2.97, 9.2, 23.7], [-4.58, 7.94, 22.02], [-0.21, 8.85, 31.67], [-1.76, 7.63, 29.63], [-0.21, 8.86, 27.61], [-1.72, 7.62, 25.62], [-0.16, 8.85, 23.56], [-1.87, 7.6, 21.77], [-1.06, 0.58, 31.67], [1.05, 7.32, 29.63], [-1.06, 0.58, 27.61], [1.07, 7.33, 25.58], [-1.01, 0.6, 23.46], [1.05, 7.32, 21.51], [-9.23, 4.25, 31.67], [-7.12, 11.0, 29.63], [-9.23, 4.26, 27.61], [-7.14, 11.04, 25.6], [-9.21, 4.31, 23.54], [-6.98, 11.0, 21.46], [-6.41, 3.95, 31.67], [-4.3, 10.7, 29.63], [-6.41, 3.95, 27.61], [-4.31, 10.72, 25.64], [-6.42, 3.95, 23.6], [-4.24, 10.6, 21.65], [-3.59, 3.64, 31.67], [-5.14, 2.42, 29.63], [-3.59, 3.64, 27.61], [-5.12, 2.42, 25.63], [-3.62, 3.59, 23.56], [-5.15, 2.34, 21.49], [-0.78, 3.34, 31.67], [-2.33, 2.11, 29.63], [-0.78, 3.34, 27.61], [-2.31, 2.1, 25.57], [-0.82, 3.32, 23.48], [-2.39, 2.09, 21.1], [-8.95, 7.01, 31.67], [0.49, 1.8, 29.63], [-8.95, 7.02, 27.61], [0.48, 1.81, 25.57], [-9.0, 7.03, 23.57], [0.56, 1.83, 21.1], [-6.13, 6.71, 31.67], [-7.68, 5.48, 29.63], [-6.13, 6.71, 27.61], [-7.7, 5.48, 25.63], [-6.19, 6.68, 23.71], [-7.67, 5.58, 21.51], [-3.31, 6.4, 31.67], [-4.86, 5.18, 29.63], [-3.31, 6.4, 27.61], [-4.85, 5.15, 25.64], [-3.29, 6.33, 23.7], [-4.92, 5.27, 21.67], [-0.5, 6.09, 31.67], [-2.05, 4.87, 29.63], [-0.49, 6.1, 27.61], [-2.02, 4.84, 25.6], [-0.48, 6.07, 23.57], [-2.19, 4.86, 21.5], [2.32, 5.79, 31.67], [0.77, 4.56, 29.63], [2.32, 5.79, 27.61], [0.76, 4.56, 25.59], [2.31, 5.83, 23.57], [0.78, 4.56, 21.54], [-5.85, 9.47, 31.67], [-7.4, 8.24, 29.63], [-5.85, 9.47, 27.61], [-7.44, 8.25, 25.62], [-5.87, 9.55, 23.69], [-7.29, 8.27, 21.78]], "largest_force_eV_per_A": 0.028}, "run_times": ["structure search with the learned potential PET-MAD and D3 (162 atoms): 123 s on 16 vCPUs (Intel Xeon).", "r²SCAN+rVV10 relaxation of a slab in our DFT code, 3 runs (78 to 162 atoms): 41 to 167 s each on 16 vCPUs (AMD EPYC).", "r²SCAN+rVV10 single point of a slab in our DFT code, 3 runs (78 to 162 atoms): 31 to 257 s each on 16 vCPUs (AMD EPYC)."]}